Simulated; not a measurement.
{"formula": "Au2Ga2Al", "space_group": "P6_3/mmc", "property": "Mössbauer parameters", "of": {"nucleus": "197Au"}, "method": {"name": "r²SCAN", "program": "dft", "known_error": "Those of linear gold(I) were 11 to 38% too small, and those of square-planar gold(III) up to 1.9 mm/s off, most of all where the measured one is near zero."}, "notes": ["Spin–orbit coupling is left out, which can move the gradients at and beside Au. In our tests it moved some heavy elements' by next to nothing, and Bi's in Bi₂Se₃ by over half.", "The line was fitted to shifts from −1.47 to +2.45 mm/s, so one outside that range may be further off."], "structure": {"cell": {"a": 4.069, "c": 12.923}, "sites": [["Au", "4f", "1/3", "2/3", 0.1445], ["Ga", "4f", "1/3", "2/3", 0.5601], ["Al", "2b", 0, 0, 0.25]], "relaxed_in": "r²SCAN", "starting_structure": "a guess, made by putting other elements into another crystal's structure, and relaxing or resizing it with learned potentials"}, "values": {"sites": {"Au": {"isomer_shift_mm_per_s": null, "quadrupole_splitting_mm_per_s": -2.04, "Vzz_1e21_V_per_m2": -19.3, "asymmetry": 0, "Vzz_axis": "along c (along its bonds to Au and Ga)"}}}, "ground_state": {"method": "r²SCAN", "program": "dft", "energy_above_hull_meV_per_atom": 23, "magnetic_order": "none"}, "notes_on_the_results": {"notes": ["The parameters are for atoms at rest. Velocities are for the γ ray of 77.3 keV. The splitting has the sign of eQVzz, for the ground level's tabulated quadrupole moment Q of +547 mb (Stone, IAEA, INDC(NDS)-0833, 2021).", "At Au the isomer shift comes out as +4.10 mm/s.", "By Löwdin's projections in the DFT code, Au's d orbitals hold 9.52 electrons, and dxy + dx²−y² − (dxz + dyz)/2 − dz² is +0.03, with z along the axis of Vzz. These counts move charge from anions to cations, so they compare only between sites with like neighbours, and to about 0.03 electron. A positive imbalance makes Vzz more positive, but uneven p orbitals, which aren't counted, often outweigh it.", "The isomer shift is against a source in Pt, from the density at the nucleus by a straight line that is fitted to the measured shifts of 12 sites. It misses those by nearly a fifth of their range, so the shift isn't given as a value."]}, "run_times": {"this_property": ["r²SCAN single point with electric field gradients (10 atoms, 2,800 k-points): 57 s on 4 vCPUs (Intel Xeon).", "r²SCAN single point with electric field gradients on a coarser k-mesh as a check (10 atoms, 1,280 k-points): 25 s on 4 vCPUs (Intel Xeon).", "r²SCAN single point (10 atoms, 576 k-points): 19 s on 4 vCPUs (AMD EPYC).", "Together these used 6.7 vCPU-minutes."]}}